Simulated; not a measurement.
{"formula": "C4H8AgN3S", "space_group": "P2_1/m", "property": "electric field gradients and quadrupole couplings", "method": {"name": "r²SCAN+rVV10", "program": "dft", "known_error": "In our tests on 74 crystals, 83 quadrupole couplings of various elements lay typically 10% from the measured ones, and within 25% four times in five, though small ones can be far off."}, "notes": ["The gradients are for atoms at rest. Vzz is the tensor's principal value of largest size. A coupling is the size of eQVzz/h, for the isotope's tabulated quadrupole moment Q (Stone, IAEA, INDC(NDS)-0833, 2021). A site's number counts its element's sites in the structure's order.", "Our tests had no ²H, and no ¹⁴N in a molecule. Where water or a CH₃, NH₃ or NH₄ group turns, a measured coupling is an average, and can be far smaller.", "The remaining notes are on the crystal's structure and ground state.", "r²SCAN+rVV10 puts Cu's and Ag's filled d levels too high, so such a compound's gap is typically 0.6 to 1.1 eV too narrow, and can close."], "structure": {"cell": {"a": 6.942, "b": 14.713, "c": 7.06, "beta": 88.99}, "sites": [["Ag", "2e", 0.1018, 0.25, 0.4536], ["Ag", "2e", 0.379, 0.25, 0.128], ["C", "2e", 0.3017, 0.25, 0.6651], ["C", "2e", 0.8411, 0.25, 0.3166], ["C", "4f", 0.1932, 0.6082, 0.1703], ["C", "4f", 0.2574, 0.008, 0.6846], ["C", "4f", 0.4074, 0.0227, 0.226], ["N", "2e", 0.4157, 0.25, 0.7847], ["N", "2e", 0.6973, 0.25, 0.2338], ["N", "4f", 0.3755, 0.5666, 0.2168], ["N", "4f", 0.4189, 0.5513, 0.7227], ["H", "4f", 0.0966, 0.6118, 0.2944], ["H", "4f", 0.1221, 0.5702, 0.0591], ["H", "4f", 0.1346, 0.5345, 0.6495], ["H", "4f", 0.2229, 0.6767, 0.1205], ["H", "4f", 0.2189, 0.0487, 0.8093], ["H", "4f", 0.2888, 0.0537, 0.5658], ["H", "4f", 0.3956, 0.6192, 0.7254], ["H", "4f", 0.485, 0.6103, 0.2423], ["S", "4f", 0.2263, 0.0988, 0.1779]], "relaxed_in": "r²SCAN+rVV10", "starting_structure": "a measured one from the Crystallography Open Database"}, "values": {"sites": {"Ag1": {"Vzz_1e21_V_per_m2": -29.2, "asymmetry": 0.18}, "Ag2": {"Vzz_1e21_V_per_m2": -8.16, "asymmetry": 0.27}, "C1": {"Vzz_1e21_V_per_m2": -6.42, "asymmetry": 0.04}, "C2": {"Vzz_1e21_V_per_m2": -6.47, "asymmetry": 0.06}, "C3": {"Vzz_1e21_V_per_m2": 3.44, "asymmetry": 0.16}, "C4": {"Vzz_1e21_V_per_m2": 3.34, "asymmetry": 0.04}, "C5": {"Vzz_1e21_V_per_m2": 2.37, "asymmetry": 0.3}, "N1": {"Vzz_1e21_V_per_m2": -7.86, "asymmetry": 0.04, "Vzz_axis": "towards a neighbouring C", "isotope": "14N", "quadrupole_coupling_size_MHz": 3.88, "highest_NQR_line_MHz": 2.95}, "N2": {"Vzz_1e21_V_per_m2": -6.84, "asymmetry": 0.08, "Vzz_axis": "towards a neighbouring C", "isotope": "14N", "quadrupole_coupling_size_MHz": 3.38, "highest_NQR_line_MHz": 2.61}, "N3": {"Vzz_1e21_V_per_m2": -8.03, "asymmetry": 0.27, "Vzz_axis": "at 90° to the line to its nearest atom, an H", "isotope": "14N", "quadrupole_coupling_size_MHz": 3.97, "highest_NQR_line_MHz": 3.24}, "N4": {"Vzz_1e21_V_per_m2": -8.27, "asymmetry": 0.34, "Vzz_axis": "at 87° to the line to its nearest atom, an H", "isotope": "14N", "quadrupole_coupling_size_MHz": 4.08, "highest_NQR_line_MHz": 3.41}, "H1": {"Vzz_1e21_V_per_m2": 2.71, "asymmetry": 0.07, "isotope": "2H", "quadrupole_coupling_size_MHz": 0.187, "highest_NQR_line_MHz": 0.144}, "H2": {"Vzz_1e21_V_per_m2": 2.73, "asymmetry": 0.07, "isotope": "2H", "quadrupole_coupling_size_MHz": 0.189, "highest_NQR_line_MHz": 0.145}, "H3": {"Vzz_1e21_V_per_m2": 2.73, "asymmetry": 0.09, "isotope": "2H", "quadrupole_coupling_size_MHz": 0.189, "highest_NQR_line_MHz": 0.146}, "H4": {"Vzz_1e21_V_per_m2": 2.81, "asymmetry": 0.08, "isotope": "2H", "quadrupole_coupling_size_MHz": 0.194, "highest_NQR_line_MHz": 0.149}, "H5": {"Vzz_1e21_V_per_m2": 2.61, "asymmetry": 0.07, "isotope": "2H", "quadrupole_coupling_size_MHz": 0.18, "highest_NQR_line_MHz": 0.138}, "H6": {"Vzz_1e21_V_per_m2": 2.68, "asymmetry": 0.06, "isotope": "2H", "quadrupole_coupling_size_MHz": 0.185, "highest_NQR_line_MHz": 0.142}, "H7": {"Vzz_1e21_V_per_m2": 3.37, "asymmetry": 0.2, "isotope": "2H", "quadrupole_coupling_size_MHz": 0.233, "highest_NQR_line_MHz": 0.187}, "H8": {"Vzz_1e21_V_per_m2": 3.38, "asymmetry": 0.2, "isotope": "2H", "quadrupole_coupling_size_MHz": 0.234, "highest_NQR_line_MHz": 0.187}, "S": {"Vzz_1e21_V_per_m2": 21.0, "asymmetry": 0.11, "isotope": "33S", "quadrupole_coupling_size_MHz": 35.3, "highest_NQR_line_MHz": 17.7}}}, "ground_state": {"method": "r²SCAN+rVV10", "program": "dft", "energy_above_hull_meV_per_atom": 180, "magnetic_order": "none"}, "notes_on_the_results": {"notes": ["By Löwdin's projections, N1's p orbital along the axis of Vzz holds 1.49 electrons, and the two across it 1.19 each on average; N3's p orbital along the axis of Vzz holds 1.61 electrons, and the two across it 1.23 each on average; N4's p orbital along the axis of Vzz holds 1.61 electrons, and the two across it 1.23 each on average. These counts move charge from anions to cations, so they compare only between sites with like neighbours, and to about 0.03 electron. In our tests such counts followed large changes of a gradient, but not always those of about 10%.", "The remaining notes are on the crystal's structure and ground state.", "Its volume ends 7% smaller than in the measured structure from which it began. The calculation leaves out thermal and zero-point expansion."]}, "run_times": {"this_property": ["r²SCAN+rVV10 single point with electric field gradients (68 atoms, 60 k-points): 28 s on 16 vCPUs (AMD EPYC).", "r²SCAN+rVV10 single point (68 atoms, 60 k-points): 42 s on 16 vCPUs (AMD EPYC).", "Together these used 19 vCPU-minutes."]}}